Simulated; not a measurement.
{"formula": "GaSnIrS2", "space_group": "Cm", "property": "effective masses", "method": {"name": "r²SCAN without spin–orbit coupling or phonons, as the bare bands' conductivity masses, averaged over each edge's carriers at 300 K", "program": "The DFT code and BoltzTraP2 26.3.1", "known_error": "In our tests against HSE06 with spin–orbit coupling, r²SCAN's mean masses were 8% off for the electrons of 12 semiconductors and 13% off for the holes of nine, which were mostly too light."}, "notes": ["A carrier's mass is the harmonic mean over directions.", "The distance to the next band is the least at one k-point, among the states within 0.1 eV of the edge.", "Coordinates of k are in the reciprocal axes of the conventional cell."], "structure": {"cell": {"a": 10.535, "b": 3.922, "c": 5.101, "beta": 108.94}, "sites": [["Ga", "2a", 0, 0, 0], ["Sn", "2a", 0.3421, 0, 0.4406], ["Ir", "2a", 0.7737, 0, 0.6862], ["S", "2a", 0.2074, 0, 0.926], ["S", "2a", 0.5556, 0, 0.3176]], "relaxed_in": "r²SCAN", "starting_structure": "a calculated one from the Alexandria database"}, "values": {"electron_mass_mₑ": 0.33, "electron_masses_by_direction_mₑ": {"at 4° from the normal to the ab plane": 1.5, "across that direction": 0.24}, "electron_density_of_states_mass_mₑ": 0.43, "effective_density_of_conduction_states_at_300_K_per_cm3": 7.1e+18, "conduction_bottom_at": "zone-boundary point k = (0, 0, 0.5)", "distance_to_the_next_conduction_band_eV": 1.68, "hole_mass_mₑ": 0.6, "hole_masses_by_direction_mₑ": {"along b": 0.35, "at 8° from c": 0.58, "at 8° from the normal to the bc plane": 2.2}, "hole_density_of_states_mass_mₑ": 0.69, "effective_density_of_valence_states_at_300_K_per_cm3": 1.4e+19, "valence_top_at": "zone-boundary point k = (0, 0, 0.5)", "distance_to_the_next_valence_band_eV": 0.51}, "ground_state": {"method": "r²SCAN", "program": "dft", "energy_above_hull_meV_per_atom": 76, "magnetic_order": "none"}, "notes_on_the_results": {"notes": ["The remaining notes are on the crystal's structure and ground state.", "At its size, the gap in r²SCAN is typically 20 to 40% too narrow, by our tests, and can be under half the real one."]}, "run_times": {"this_property": ["r²SCAN single point with band energies, 5 runs (5 atoms, 243 k-points): from 17 s (bands at 146 k-points) to 29 s (bands at 297 k-points) on 4 vCPUs (AMD EPYC), summing to 1.9 min.", "BoltzTraP2, band interpolation and Boltzmann transport (5 atoms, 2 bands, 672 irreducible k-points): 12 s on 4 vCPUs (AMD EPYC).", "Together these used 8.2 vCPU-minutes."]}}